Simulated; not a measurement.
{"formula": "Si", "space_group": "Pbam", "property": "effective masses", "method": {"name": "r²SCAN without spin–orbit coupling or phonons, as the bare bands' conductivity masses, averaged over each edge's carriers at 300 K", "program": "The DFT code and BoltzTraP2 26.3.1", "known_error": "In our tests against HSE06 with spin–orbit coupling, r²SCAN's mean masses were 8% off for the electrons of 12 semiconductors and 13% off for the holes of nine, which were mostly too light."}, "notes": ["A carrier's mass is the harmonic mean over directions.", "The distance to the next band is the least at one k-point, among the states within 0.1 eV of the edge.", "Coordinates of k are in the reciprocal axes of the conventional cell.", "The remaining notes are on the crystal's structure and ground state.", "The gap in r²SCAN is typically 20 to 30% too narrow, by our tests."], "structure": {"cell": {"a": 7.296, "b": 11.94, "c": 3.843}, "sites": [["Si", "4g", 0.0271, 0.1755, 0], ["Si", "4g", 0.1946, 0.3444, 0], ["Si", "4h", 0.1059, 0.0732, 0.5], ["Si", "4h", 0.1409, 0.4552, 0.5]], "relaxed_in": "r²SCAN", "starting_structure": "a calculated one from the Open Quantum Materials Database"}, "values": {"electron_mass_mₑ": 0.35, "electron_masses_by_direction_mₑ": {"along c": 0.13, "along a": 1.4, "along b": 3.0}, "electron_density_of_states_mass_mₑ": 1.1, "effective_density_of_conduction_states_at_300_K_per_cm3": 2.8e+19, "conduction_bottom_at": "Γ", "distance_to_the_next_conduction_band_eV": 0.0, "hole_mass_mₑ": 0.3, "hole_masses_by_direction_mₑ": {"along c": 0.13, "along b": 0.7, "along a": 0.93}, "hole_density_of_states_mass_mₑ": 0.67, "effective_density_of_valence_states_at_300_K_per_cm3": 1.4e+19, "valence_top_at": "near k = (0.35, 0, 0)", "distance_to_the_next_valence_band_eV": 0.0}, "measured": ["Measured on Si (phase not stated): electron mass 0.19 m_e (lowest value of the anisotropic mass).", "Measured on Si (Fd-3m): electron mass 0.26 mₑ (a conductivity mass).", "Measured on Si (phase not stated): electron mass 0.19 m_e (smallest effective mass).", "Measured on Si (Fd-3m): electron mass 0.191 mₑ (the transverse mass).", "Measured on Si (phase not stated): electron mass 0.19 m_e (light electrons (smaller of two masses)).", "Measured on Si (diamond, Fd-3m): hole mass 0.52 m_e (300 K).", "Measured on Si (phase not stated): hole mass 0.16 m_e (smallest effective mass).", "Measured on Si (Fd-3m): hole mass 0.49 m_e (300 K).", "Measured on Si (phase not stated): hole mass 0.16 m_e (lowest hole mass).", "Measured on Si (Fd-3m): hole mass 0.56 m_e (single value)."], "ground_state": {"method": "r²SCAN", "program": "dft", "energy_above_hull_meV_per_atom": 75, "magnetic_order": "none"}, "notes_on_the_results": {"notes": ["The remaining notes are on the crystal's structure and ground state.", "The crystal lies 75 meV per atom above another structure of this formula, a measured one (COD 4104917) in space group Fd-3m."]}, "run_times": {"this_property": ["r²SCAN single point with band energies, 6 runs (16 atoms, 24 k-points): from 6 s (bands at 40 k-points) to 33 s (bands at 320 k-points) on 16 vCPUs, summing to 82 s.", "r²SCAN single point with band energies (16 atoms, 24 k-points, bands at 1 k-point): 6 s on 4 vCPUs (Intel Xeon).", "BoltzTraP2, band interpolation and Boltzmann transport (16 atoms, 6 bands, 695 irreducible k-points): 14 s on 4 vCPUs (AMD EPYC).", "Together these used 23 vCPU-minutes."]}}